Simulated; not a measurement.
{"formula": "Sc3Ir2Ga3", "space_group": "P-62m", "property": "optical response and colour of a metal", "method": {"name": "r²SCAN", "program": "dft", "known_error": "In our tests on 21 metals, its reflectance near 633 nm missed the measured one by 4 percentage points in the median, but by 19 to 28 in copper, TiN and AuAl₂, and in an earlier test by 38 in VN."}, "notes": ["The spectrum is that of independent particles, without local fields or spin–orbit coupling. The free electrons' damping isn't calculated, but taken as 0.1 eV. The transitions between bands are smeared by 0.1 eV, and their lifetimes, which would smooth peaks and dips, are left out.", "A reflectance is a flat surface's at normal incidence, and the colour is that of its mirror reflection in daylight. They and ε are means over polarisations. The film is free-standing and has that mean ε, and the sunlight is AM1.5G. The sphere is far smaller than the wavelength, and a value for a range is a mean over photon energy.", "The lowest plasmon is taken as the first energy at which ε₁ rises through zero with an ε₂ under 2, or under 5 if that zero is sharp. The strongest peak of energy loss can lie far higher. Over 8 eV ε₁ often grazes zero, so the plasmon can be many eV wide, and another zero could have counted. Its energy hasn't been tested against measurement."], "values": {"unscreened_plasma_energy_of_free_electrons_eV": 4.16, "least_unscreened_plasma_energy_over_polarisations_eV": 3.53, "polarisation_of_plasmon_and_onset": "along c", "lowest_plasmon_eV": 14.66, "interband_onset_eV": null, "reflectance_percent": {"450 nm": 51, "550 nm": 56, "633 nm": 62, "650 nm": 64}, "permittivity_at_633_nm": {"ε1": -7.9, "ε2": 16}, "interband_ε2": {"0.5 eV": 145, "0.75 eV": 86, "1 eV": 48, "1.25 eV": 35, "1.5 eV": 23, "2 eV": 16, "3 eV": 13, "5 eV": 8.4}, "plasmonic_quality_−ε1/ε2_at_633_nm": 0.48, "colour_CIELAB": {"L*": 80, "a*": 3, "b*": 6, "C*": 7}, "sunlight_absorbed_by_an_opaque_piece_percent": 33, "daylight_through_a_10_nm_film_percent": 28, "width_of_hyperbolic_range_eV": 0.0, "absorption_of_a_small_sphere_in_water_um2_per_um3": {"400 to 700 nm": 18, "700 to 1350 nm": 3.6}, "mean_interband_ε2_from_800_to_2500_nm": 61}, "structure": {"cell": {"a": 7.003, "c": 3.358}, "sites": [["Sc", "3f", 0.4098, 0, 0], ["Ir", "2d", "1/3", "2/3", 0.5], ["Ga", "3g", 0.7649, 0, 0.5]], "relaxed_in": "r²SCAN", "starting_structure": "a calculated one from the Alexandria database"}, "ground_state": {"method": "r²SCAN", "program": "dft", "energy_above_hull_meV_per_atom": 156, "magnetic_order": "none"}, "notes_on_the_results": {"notes": ["The free electrons' plasma energy is 4.16 eV (3.5 across c and 5.2 along c). The plasmon is given for light polarised along c, where the crystal conducts best. That polarisation's ε₁ first rises through zero at 2.55 eV, but with an ε₂ of 12 that is too damped to count as a plasmon. The lowest zero that is sharp, or has little loss, is the plasmon at 14.66 eV.", "For light polarised along c, the ε₂ of the transitions between bands is already over 1 at 0.3 eV, the lowest energy that is looked at, so no onset is given. A clear window, in which it stays under 1 just above the plasmon, is looked for only where the plasmon lies under 5 eV.", "At 633 nm, depending on the polarisation, it reflects 61% across c and 64% along c, a contrast of 3 points.", "The absorption of a small sphere of it in water has no strong, clear peak between 0.5 and 5 eV, but rises to 62 μm² per μm³ by 5 eV. The sphere's plasmon needs ε₁ near −3.5 and a small ε₂.", "From 2.55 eV to 2.64 eV, ε₁ is negative for one polarisation and positive for another, and that is the widest of several such stretches. But to count as hyperbolic it has to be larger in size than ε₂ in both, and no such range is 0.05 eV wide. Within that stretch it comes nearest at 2.60 eV, where ε is −2.6 + 14i across c and 0.31 + 13i along c."]}, "run_times": {"this_property": ["r²SCAN single point with independent-particle optics (8 atoms, 468 k-points, 123 bands, k·p interpolation between the k-points): 2.2 min on 4 vCPUs (Intel Xeon)."]}}